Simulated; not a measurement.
{"material": "amorphous Zr₈₃Si₁₇ oxide", "nominal_atomic_percent": {"O": 66.67, "Si": 5.67, "Zr": 27.67}, "how_its_cells_were_made": "The learned potential PET-MAD-S 1.6 cooled 6 melts of about 101 atoms (starting temperature 3400 to 4200 K) at 76 to 91 K/ps, with its pressure corrected to DFT's, to 45% of their starting temperature, and then to 300 K in a few ps. VASP, in r²SCAN+rVV10 without spin, then relaxed each glass's atoms and volume at 0 K. Springs kept the hot anions from pairing. So fast a quench leaves more disorder than a real glass has, and the composition may really crystallise or unmix.", "cell": "Number 2 of 6. One cell's values scatter about the glass's.", "atoms_in_the_cell": {"O": 68, "Si": 6, "Zr": 28}, "structure": {"method": "A learned potential's quench, last relaxed in r²SCAN+rVV10 by our DFT code.", "cubic_cell_side_angstrom": 10.892, "positions_angstrom": {"O": [[7.49, 7.05, 8.77], [7.53, 9.83, 1.08], [8.42, 1.76, 2.51], [3.52, 0.01, 9.78], [2.28, 1.86, 10.84], [2.03, 0.06, 3.67], [5.33, 8.6, 0.43], [4.49, 9.04, 3.79], [2.38, 4.81, 1.15], [4.94, 3.66, 4.31], [6.2, 9.11, 8.69], [4.33, 2.7, 1.98], [6.5, 4.62, 8.93], [3.78, 0.14, 6.19], [10.53, 10.64, 2.16], [7.95, 5.79, 3.68], [5.59, 6.56, 5.35], [2.26, 5.48, 4.24], [5.13, 5.75, 0.26], [3.48, 8.91, 8.51], [0.94, 9.75, 6.1], [4.66, 6.67, 7.96], [0.28, 10.62, 9.89], [5.65, 9.32, 6.35], [4.0, 10.51, 1.39], [4.6, 3.12, 9.95], [1.64, 9.55, 0.97], [7.64, 3.28, 4.42], [9.94, 9.76, 7.78], [10.87, 6.87, 4.84], [3.3, 7.89, 6.04], [0.58, 3.49, 9.1], [5.77, 3.43, 6.71], [8.45, 10.5, 9.77], [1.3, 2.23, 2.4], [0.07, 1.38, 4.71], [6.36, 0.89, 7.25], [9.98, 9.21, 4.18], [9.56, 7.75, 2.17], [1.9, 6.93, 7.96], [5.86, 0.77, 9.86], [9.5, 4.72, 1.14], [6.51, 7.78, 2.76], [6.93, 4.05, 1.97], [10.69, 4.44, 3.84], [4.14, 1.89, 7.87], [2.64, 2.5, 4.58], [9.17, 4.9, 9.03], [0.75, 4.72, 6.3], [0.58, 5.9, 10.27], [9.93, 1.65, 0.27], [8.83, 0.36, 5.68], [9.54, 1.85, 7.98], [7.67, 2.51, 10.07], [2.12, 8.21, 3.71], [4.47, 5.73, 2.81], [2.78, 4.53, 8.62], [2.93, 7.06, 10.65], [1.46, 1.52, 7.46], [0.86, 6.95, 1.53], [7.62, 5.57, 6.82], [8.13, 8.27, 5.84], [7.72, 6.82, 0.45], [10.21, 6.87, 7.56], [7.47, 10.06, 3.69], [5.72, 1.1, 4.55], [9.59, 8.34, 10.14], [6.14, 0.97, 1.59]], "Si": [[1.79, 6.14, 0.46], [3.29, 7.56, 7.64], [1.48, 1.57, 3.86], [9.88, 9.78, 9.41], [7.79, 5.5, 8.44], [0.69, 5.39, 4.83]], "Zr": [[7.27, 8.62, 10.33], [6.54, 4.7, 5.31], [10.71, 0.7, 6.82], [0.55, 8.71, 2.61], [9.34, 0.29, 3.69], [6.2, 2.48, 3.0], [9.65, 2.92, 9.59], [4.39, 2.1, 5.8], [6.13, 2.49, 8.65], [6.46, 7.63, 7.04], [4.78, 10.58, 8.14], [10.29, 8.28, 6.27], [6.33, 5.96, 1.73], [2.41, 2.55, 8.91], [4.37, 1.34, 0.35], [5.73, 9.7, 2.23], [0.81, 0.67, 0.74], [6.9, 10.68, 5.64], [4.5, 5.18, 9.47], [8.28, 7.88, 3.73], [7.91, 0.89, 0.43], [3.91, 7.1, 4.16], [0.62, 5.43, 8.16], [2.71, 9.74, 5.1], [3.35, 9.11, 10.78], [3.1, 4.03, 2.86], [9.79, 6.58, 0.49], [8.98, 4.04, 2.93]]}}, "density": {"method": "The volume that VASP's r²SCAN+rVV10 gave after the learned potential's quench.", "known_error": "It was 4% from the measured density (root mean square) in 45 oxide glasses and dense films.", "g_per_cm3": 4.9}, "thermal_conductivity": {"method": "Calculated by the harmonic theory of Allen and Feldman, in r²SCAN+rVV10 without spin, by our plane-wave PAW DFT code. That relaxed the cell's atoms again at its volume, to 0.003 eV/Å, and found its force constants by perturbation theory, at 500 eV and Γ. They were interpolated to 4×4×4 wavevectors, with the long-ranged forces of the Born charges. A mode's diffusivity sums its couplings to the others by the heat flux, and we gave that sum's delta function a Gaussian's standard deviation of 1.2 meV, which is four spacings of the lower half of the modes. The modes have Bose–Einstein statistics, and the structure is frozen at every temperature. Anharmonicity, the long free paths of sound waves, any electrons' heat and a film's interfaces are left out.", "known_error": "It usually reads low, and it failed its check on films. For about 55 bulk oxide glasses at room temperature, it gave a median 0.8 of the measured value, and 0.65 to 1.1 for eight in ten. About a quarter of those were measured as diffusivities, which we multiplied by our own heat capacities. For 19 oxide and nitride films the median was 0.8 too, but that range was 0.5 to 1.6, and it predicted the changes between one laboratory's films no better than assuming none. In–Zn and In–Ga–Zn oxides read 0.45 to 0.75, and no oxide of Hf or Zr could be checked. Other temperatures are nearly unchecked, and the cold values can be much lower still, as Si₃N₄'s was at 100 K.", "at_300_k_w_per_m_k": 0.935, "along_x_y_and_z_at_300_k_w_per_m_k": [0.918, 0.941, 0.947], "by_temperature_w_per_m_k": {"100 K": 0.458, "150 K": 0.647, "200 K": 0.779, "250 K": 0.871, "300 K": 0.935, "400 K": 1.02, "500 K": 1.06, "600 K": 1.09}}, "dielectric_response": {"method": "Perturbation theory in r²SCAN+rVV10 by our DFT code, on a shifted 2×2×2 mesh, with the ions' part from the harmonic modes at Γ. One soft mode can dominate that part in a cell.", "known_error": "These weren't themselves checked against measurements. In 356 oxide cells both constants were a median 2% above those of a method in VASP, whose static constant erred by about 25% against measured oxides. That one was 1.6 to 1.8 times too high for five of nine films with much La or Zr, and only 0.4 to 0.6 of the four highest measured constants, those of Nb₂O₅, SrTa₂O₆, LaLuO₃ and a bismuth borate.", "electronic_dielectric_constant": 4.21, "static_dielectric_constant": 24.7, "mean_born_charges_e": {"O": -2.42, "Si": 3.67, "Zr": 5.09}}, "run_times": ["r²SCAN+rVV10 relaxation, perturbation theory with a field and Allen–Feldman sums in our DFT code (102 atoms): 539 s on 16 vCPUs (AMD EPYC)."]}